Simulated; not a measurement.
{"property": "capture of carriers at a defect's level", "host": "α-quartz SiO₂", "formula": "SiO2", "space_group": "P3_221", "defect": "N on a site of O", "symbol": "N_O", "level": "(+1/0)", "series": ["Capture at the levels of N_O in α-quartz SiO₂", "Capture at the (+1/0) level of N_O in α-quartz SiO₂, alone and with a neighbouring defect", "Capture at the (+1/0) level of defects on a site of O in α-quartz SiO₂", "Capture at the (+1/0) level of N on an anion's site, in several hosts"], "method": "Every value is calculated by DFT, and not measured, in our plane-wave PAW DFT code. Each is under its method's name: the screened hybrid HSE06; DD-r²SCAN, which is r²SCAN with a share of 1/ε∞ = 0.417 of unscreened exact exchange; the middle-range hybrid HISS; or plain r²SCAN, whose gap is too narrow. The cell has 144 sites, on r²SCAN's lattice, with one mean-value k-point and smooth cutoffs centred on 510 eV (HSE06 and HISS) and 540 eV (DD-r²SCAN and r²SCAN). Each charge's start came from a search of many sites, shapes and spins in r²SCAN and HSE06, on an earlier build. HSE06 relaxed those starts. To find two states that a downhill path joins, one charge's structure is then given the other charge and relaxed. Each method relaxed both states at those spins, and followed each along the line through the minima, with closed shells kept unpolarised. Lower electronic states were searched for at both minima's structures, and not at the other points. The points take a looser SCF tolerance than the default, which moved a test's energy by under 0.2 meV. Where the carrier leaves its orbital on the defect, the difference of the two curves is extended as a straight line. Levels have Kumagai and Oba's correction (Phys. Rev. B 89, 195205), and count from that method's own band edges. The ions beyond the cell are added, as a second vibration that a point charge displaces, to the relaxation energies, Huang–Rhys factors, light, barriers and cross-sections. Cross-sections follow Alkauskas, Yan and Van de Walle (Phys. Rev. B 90, 075202), on each method's anharmonic curves. All take HSE06's electron–phonon coupling with the bands within 26 meV of the edge, uncorrected for the cell's charge, and a point charge's Sommerfeld factor at HSE06's harmonic mean mass. That analysis is by our own code. There is no spin–orbit coupling, dispersion term, vibrational entropy or narrowing of the gap by vibrations.", "lab_check": {"result": "This kind missed most of the marks that were set before it was compared with measurements. Only its levels passed. The figures are HSE06's, mostly for Si, Ge and GaN, and no gate oxide or silicon nitride was checked.", "levels": "Passed in HSE06 and DD-r²SCAN, and missed in the other two. 55 of 57 were found, and missed by 0.13 eV on average (10% of the gap), and by up to 0.67. DD-r²SCAN's missed by 0.13, HISS's by 0.18 and r²SCAN's by 0.28. Differences within a host missed by 0.14 eV, which is 90% of their mean size, though those over 0.2 eV had the right sign in 93% of pairs. The only three in oxides (Ga₂O₃ and ZnO) were all about 0.4 eV too shallow (34 to 71% of their depth). HSE06's gaps of GaN and AlN are 8% too narrow, and the other hybrids' 5 to 16% too wide. Oxides' gaps may be further off.", "relaxation_energies": "Missed. 20 were too large by 0.17 eV on average (53% of the measured mean), as an offset and not a factor, and the other hybrids' were larger still. In GaN about 0.07 eV of that comes from how the measured ones are defined. Changes within a host were good to 28%, and those over 0.1 eV had the right sign in 96% of pairs. Ten phonon energies were 37% too low, largely as they leave out the ions beyond the cell.", "light": "Missed. All 16 energies were too low, by 0.45 eV on average (17%; DD-r²SCAN's missed by 12% and HISS's by 11%) and by up to 1.3 in ZnO, though changes over 0.2 eV within a host all had the right sign. Ten widths in GaN were within 11% on average, but their order was unreliable.", "cross_sections": "Missed badly. 30 of 44 got a value. The 16 that release under three times their relaxation energy were off by a median factor of 10, and by up to 10⁵. The other 14 were off by a median factor of about 6,000, and by up to 10¹⁰ or more, nearly all too low, as were all 7 at attractive centres.", "barriers": "Missed. The cross-sections' own had a value for only 11, which missed by 0.02 eV on average, or as much as their size. Of the 16 classical barriers on the curves, 8 were under 0.1 eV, and the rest were 0.12 to 2.3 eV. So a high barrier or a small cross-section here doesn't show that the real capture is slow."}, "known_error": "A random sample, of 69 levels of 25 defects, was repeated in HSE06 in a cell about twice as large, at one k-point. In gaps over 2 eV the levels moved by 0.3% of the gap on average, the relaxation energies by 1.5% of their mean and the barriers by 5% of theirs. In narrower gaps those were 1.3%, 7% and 27%, the last mostly in a few cases. Cross-sections typically moved under twofold, but at worst by over 10⁵ (in Ge). By the later, fuller set of those repeats, about one in nine distances between the minima, and one in seven Huang–Rhys factors, moved by 10% or more. Searching 26 crossings in all coordinates changed their barriers by about 20% of their mean, and lowered 5 by over 0.1 eV. In a small cell, VASP's HSE06 repeated 172 sums of the two relaxation energies to 0.3% of their mean in the wider gaps, and to 0.5% in the narrower. In one more it ended in another electronic state, and was 55% higher. A barrier that rests on an extended curve is rough. Searching 61 defects again, with three times the random moves, found a lower state at 7 of their 183 stable charges (4%).", "definitions": "Q is the mass-weighted distance along the straight line from the higher charge's minimum (x = 0) to the lower's (x = 1). A charge's relaxation energy is its energy at the other's structure above its own minimum. Its phonon energy is from the cell's curvature along Q about that minimum, and its Huang–Rhys factor counts the phonons in its relaxation. A barrier on the curves is the least classical energy at which the two states meet, with the carrier at its band's edge. Tunnelling or a crossing off the line can make a real activation energy far lower, and a repulsive centre's field adds to it. Marcus's is (released − λ)²/4λ, for the mean relaxation energy λ, where the two are within twofold. A capture is inverted if it releases more than the final charge's relaxation energy. Light's energies are vertical ones, between the level and that band's edge. They're given where they lie in the gap and both charges keep the carrier on the defect, and don't show that it glows. A width is at half height, for a Gaussian. It takes one vibration along the line for all those in the cell, and so is narrower than they would give wherever soft and stiff ones both take part. A cross-section is for direct capture by many phonons alone, into one final structure, and is the coefficient over √(3kT/m), with the density-of-states mass. It leaves out capture through excited or hydrogen-like states, other vibrations, Auger capture and light, so a real one can be far larger. The carrier is taken to be in its band, though many oxides trap holes by themselves. A host's atom between the sites, with an empty site beside it, has sometimes just swung aside by about 1 Å, with its bonds whole. A small v is a vacancy.", "notes_with_values_in_HSE06_unless_they_name_another_method": ["Some of these results are doubtful; see the notes after them."], "band_gap_eV": {"HSE06": 7.82, "DD-r²SCAN": 10.58, "HISS": 8.97, "r²SCAN": 6.61}, "level_above_valence_band_eV": {"HSE06": 1.33, "DD-r²SCAN": 3.07, "HISS": 1.99, "r²SCAN": 0.53}, "distance_between_the_minima_u½Å": {"HSE06": 2.27, "DD-r²SCAN": 2.23, "HISS": 2.26, "r²SCAN": 2.17}, "longest_move_of_an_atom_Å": {"HSE06": 0.3, "DD-r²SCAN": 0.27, "HISS": 0.28, "r²SCAN": 0.3}, "part_of_each_relaxation_energy_from_ions_beyond_the_cell_eV": 0.33, "states": [{"charge": 1, "net_spin_μB": 2, "structure_in_HSE06": "One N lies on a 2-fold site of O, with 2 Si at 1.80 to 1.81 Å.", "relaxation_is_a_rough_one_from_an_extended_curve_in": "r²SCAN", "relaxation_energy_eV": {"HSE06": 1.36, "DD-r²SCAN": 1.6, "HISS": 1.57, "r²SCAN": 1.03}, "phonon_energy_meV": {"HSE06": 42, "DD-r²SCAN": 45, "HISS": 44, "r²SCAN": 39}, "Huang_Rhys_factor": {"HSE06": 27.0, "DD-r²SCAN": 31.0, "HISS": 30.0, "r²SCAN": 21.0}}, {"charge": 0, "net_spin_μB": 1, "structure_in_HSE06": "One N lies on a 2-fold site of O, with 2 Si at 1.70 to 1.71 Å.", "relaxation_energy_eV": {"HSE06": 1.6, "DD-r²SCAN": 1.74, "HISS": 1.73, "r²SCAN": 1.41}, "phonon_energy_meV": {"HSE06": 46, "DD-r²SCAN": 50, "HISS": 49, "r²SCAN": 44}, "Huang_Rhys_factor": {"HSE06": 30.0, "DD-r²SCAN": 31.0, "HISS": 31.0, "r²SCAN": 27.0}}], "electron_capture": {"reaction": "N_O(+1) + e⁻ → N_O(0)", "centre": "attractive", "energy_released_eV": {"HSE06": 6.49, "DD-r²SCAN": 7.51, "HISS": 6.99, "r²SCAN": 6.08}, "barrier_rests_on_an_extended_curve_in": "HSE06, DD-r²SCAN, HISS and r²SCAN", "barrier_on_the_curves_eV": {"HSE06": "over 2.5", "DD-r²SCAN": "over 2.5", "HISS": "over 2.5", "r²SCAN": "over 2.5"}, "Marcus's_barrier_eV": {"HSE06": "over 2.5", "DD-r²SCAN": "over 2.5", "HISS": "over 2.5", "r²SCAN": "over 2.5"}, "emitted_light_eV": {"HSE06": 4.89, "DD-r²SCAN": 5.77, "HISS": 5.26, "r²SCAN": 4.66}, "its_width_at_0_K_eV": {"HSE06": 0.74, "DD-r²SCAN": 0.77, "HISS": 0.77, "r²SCAN": 0.71}, "absorbed_light_that_frees_the_carrier_eV": {"DD-r²SCAN": 9.11, "HISS": 8.55}, "doubts_on_the_cross_section": "In HSE06 the capture releases over three times its relaxation energy, where one vibration gives far too little, and other routes usually take over. An attractive centre often captures much faster through its hydrogen-like states.", "direct_multiphonon_cross_section_at_300_K_cm²": {"HSE06": "under 1e-24", "DD-r²SCAN": "under 1e-24", "HISS": "under 1e-24", "r²SCAN": "under 1e-24"}, "in_HSE06": {"coupling_eV_per_u½Å": 0.058, "coupling_taken_at": "N_O(0)", "Sommerfeld_factor_at_300_K": 25.0}}, "hole_capture": {"reaction": "N_O(0) + h⁺ → N_O(+1)", "centre": "neutral", "energy_released_eV": {"HSE06": 1.33, "DD-r²SCAN": 3.07, "HISS": 1.99, "r²SCAN": 0.53}, "barrier_rests_on_an_extended_curve_in": "r²SCAN", "barrier_on_the_curves_eV": {"HSE06": 0.0, "HISS": 0.03, "r²SCAN": 0.08}, "Marcus's_barrier_eV": {"HSE06": 0.0, "DD-r²SCAN": 0.29, "HISS": 0.02, "r²SCAN": 0.1}, "emitted_light_eV": {"DD-r²SCAN": 1.47, "HISS": 0.42}, "its_width_at_0_K_eV": {"DD-r²SCAN": 0.73}, "absorbed_light_that_frees_the_carrier_eV": {"HSE06": 2.93, "DD-r²SCAN": 4.81, "HISS": 3.71, "r²SCAN": 1.94}, "direct_multiphonon_cross_section_at_300_K_cm²": {"HSE06": 3.5e-15, "DD-r²SCAN": 1.9e-18, "HISS": 1.6e-15, "r²SCAN": 3.9e-16}, "its_range_among_the_hybrids_in_decades": 3.3, "in_HSE06": {"coupling_eV_per_u½Å": 0.013, "coupling_taken_at": "N_O(+1)", "Sommerfeld_factor_at_300_K": 1.0, "coefficient_at_300_K_cm³_per_s": 2e-08, "cross_section_cm²": {"150 K": 5.4e-15, "450 K": 2.6e-15}, "its_activation_energy_near_300_K_eV": -0.02}}, "agreement_between_methods": {"the_level_lies": {"in the gap's lower half": "HSE06, DD-r²SCAN, HISS and r²SCAN"}, "the_lower_barrier_on_the_curves_is": {"the hole's": "HSE06, DD-r²SCAN, HISS and r²SCAN"}, "the_electron's_capture_is": {"inverted": "HSE06, DD-r²SCAN, HISS and r²SCAN"}, "the_hole's_capture_is": {"not inverted": "HSE06 and r²SCAN", "inverted": "DD-r²SCAN and HISS"}, "range_of_λ_among_the_hybrids_as_percent_of_its_mean": 12}, "atoms_in_HSE06": {"orbital_that_takes_the_carrier": "By Löwdin's projections at x = 0.5 and one k-point, which can make like atoms differ, it has 78% on N1 (mostly p) and 7% on O2 (mostly p), and 0% on the half of the atoms that is furthest from the defect.", "bonds_and_near_distances_that_change_most_Å_from_+1_to_0": ["Si2–N1 1.808 → 1.706", "Si1–N1 1.802 → 1.703", "Si2–O5 1.577 → 1.612", "Si1–O4 1.580 → 1.613", "Si2–O3 1.583 → 1.614", "Si3–O6 1.637 → 1.608"], "columns": "atom | place at x = 0, in Å from the defect's middle | move to x = 1, in Å | moments at x = 0 and 1, in μB | Bader charges likewise", "nearest_atoms": ["N1 | 0.00 0.00 0.00 | 0.08 0.23 0.18 | 1.58 0.76 | -0.93 -1.62", "Si1 | 0.63 -1.45 0.87 | -0.04 0.17 -0.09 | 0.08 0.06 | 3.32 3.31", "Si2 | -1.05 0.85 -1.20 | 0.10 -0.07 0.14 | 0.08 0.06 | 3.32 3.31", "O1 | 0.65 -2.46 -0.36 | 0.00 0.07 -0.03 | 0.05 0.01 | -1.64 -1.67", "O2 | -1.90 -0.38 -1.74 | 0.01 0.01 0.02 | 0.06 0.00 | -1.64 -1.68", "O3 | -0.01 1.42 -2.25 | 0.01 -0.05 0.03 | 0.03 0.03 | -1.66 -1.67", "O4 | -0.47 -1.76 1.96 | 0.03 0.02 -0.03 | 0.04 0.03 | -1.65 -1.66", "O5 | -1.88 1.89 -0.35 | -0.03 0.01 -0.06 | 0.03 0.02 | -1.66 -1.67", "O6 | 2.04 -1.05 1.46 | 0.02 -0.06 -0.04 | 0.01 0.01 | -1.66 -1.68", "Si3 | 3.08 -1.55 2.62 | -0.02 -0.01 -0.03 | 0.00 0.00 | 3.35 3.35"]}, "curves_in_HSE06": {"columns": "x | Q in u½Å | the cell's energy in eV above its own minimum, of N_O(+1) | of N_O(0). Brackets mark a point that the curve leaves out, as one charge's electrons are changing their state there or before it, and a dash one that wasn't obtained.", "points": ["-1.57 | -3.56 | 2.591 | –", "-1.14 | -2.60 | 1.394 | –", "-0.75 | -1.69 | 0.598 | –", "-0.36 | -0.82 | 0.141 | (2.244)", "0.00 | 0.00 | 0.000 | 1.268", "0.25 | 0.57 | 0.068 | 0.724", "0.50 | 1.13 | 0.268 | 0.325", "0.75 | 1.70 | 0.595 | 0.082", "1.00 | 2.27 | 1.032 | 0.000", "1.33 | 3.01 | (1.661) | 0.141", "1.67 | 3.80 | – | 0.599", "2.03 | 4.61 | – | 1.397", "2.41 | 5.47 | – | 2.596"]}, "host_crystal": {"primitive_cell_Å": ["4.9192 0.0000 0.0000", "-2.4596 4.2602 0.0000", "0.0000 0.0000 5.4160"], "supercell_matrix": [[-2, 1, 0], [-2, -3, 0], [2, 1, 2]], "nearest_image_Å": 13, "means_over_directions_in_r²SCAN": {"optical_permittivity": 2.4, "static_permittivity": 4.5, "mean_longitudinal_optical_phonon_meV": 124}, "masses_of_one_band_and_valley_in_HSE06": {"electron": {"density_of_states": 0.49, "harmonic_mean": 0.49}, "hole": {"density_of_states": 4.2, "harmonic_mean": 3.0}}}, "notes_on_the_results": {"notes_with_values_in_HSE06_unless_they_name_another_method": ["A level that involves a strongly relaxed state can depend on the cell. "]}, "run_times": ["HSE06 relaxation and search for lower electronic states in our DFT code, 3 runs (144 atoms): 19 to 29 s each on one H200.", "HSE06 in our DFT code: both charges' relaxations, the points of both curves, and the searches for lower electronic states (144 atoms): 176 s on one H200.", "HSE06 relaxation of the perfect supercell, and band edges in the primitive cell, in our DFT code (144 atoms): 15 s on one H200.", "HSE06 electron–phonon couplings with the band edges in our DFT code (144 atoms): 138 s on one H200.", "DD-r²SCAN in our DFT code: both charges' relaxations, the points of both curves, and the searches for lower electronic states (144 atoms): 259 s on one H200.", "DD-r²SCAN relaxation of the perfect supercell, and band edges in the primitive cell, in our DFT code (144 atoms): 14 s on one H200.", "HISS in our DFT code: both charges' relaxations, the points of both curves, and the searches for lower electronic states (144 atoms): 190 s on one H200.", "HISS relaxation of the perfect supercell, and band edges in the primitive cell, in our DFT code (144 atoms): 24 s on one H200.", "r²SCAN in our DFT code: both charges' relaxations, the points of both curves, and the searches for lower electronic states (144 atoms): 1,207 s on 32 vCPUs (Intel Xeon).", "r²SCAN relaxation of the perfect supercell, and band edges in the primitive cell, in our DFT code (144 atoms): 10 s on 32 vCPUs (AMD EPYC)."]}